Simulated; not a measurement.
{"formula": "Li2PbGeS4", "space_group": "I-42m", "property": "relaxed structure and ground state", "method": {"name": "vdW-DF-cx", "program": "VASP 6.6.1", "in_general": "The crystal is relaxed with density functional theory in VASP, a plane-wave PAW code, using vdW-DF-cx, a nonlocal van der Waals functional, with spin. DFT starts from a learned potential's guess (PET-MAD or PET-OMat) where that lies near the starting structure, and from the starting structure too where the guess goes far. A few collinear magnetic orders are tried wherever a moment survives, and the relaxation keeps the starting symmetry unless such an order lowers it. All this is at 0 K, for perfectly ordered crystals, without zero-point energy, spin–orbit coupling or a Hubbard U. VASP gives the energies, forces and stresses, and our own optimiser moves the atoms and the cell, with the stress corrected for the finite cutoff.", "caveats": ["Spin–orbit coupling, which is left out, may narrow this gap. In our tests on 186 insulators with lead, pooled over methods from PBE and r²SCAN to hybrids and G₀W₀, it took 0.3 eV off the gap in the median, and up to 1.4."]}, "structure": {"cell": {"a": 6.533, "c": 7.687}, "sites": [["Li", "4d", 0, 0.5, 0.25], ["Pb", "2a", 0, 0, 0], ["Ge", "2b", 0, 0, 0.5], ["S", "8i", 0.1983, 0.1983, 0.3353]], "relaxed_in": "vdW-DF-cx", "starting_structure": "a measured one from the Crystallography Open Database", "before_relaxation": {"space_group": "I-42m", "cell": {"a": 6.522, "c": 7.76}, "sites": [["Li", "4d", 0, 0.5, 0.25], ["Pb", "2a", 0, 0, 0], ["Ge", "2b", 0, 0, 0.5], ["S", "8i", 0.197, 0.197, 0.3376]]}}, "values": {"volume_Å3_per_atom": 20.51, "density_g_per_cm3": 4.27, "formation_energy_eV_per_atom": -0.862, "band_gap_eV": 2.2, "least_direct_gap_eV": 2.29, "magnetic_order": "none"}, "measured": ["Measured at an unlisted temperature: a = 6.522 Å and c = 7.760 Å (Aitken et al., Chemistry of Materials, 2001; COD 4002652). The relaxed volume is 0.6% smaller. In the measured cell, the relaxed fractional coordinates put every atom within 0.03 Å of its measured place."], "notes_on_the_results": {"notes": ["Relaxed Li₂PbGeS₄: space group I-42m, 8 atoms in the primitive cell, 20.51 Å³ per atom, 4.27 g/cm³", "Neighbours: Li has 4 S at 2.45 Å [LiS₄, with angles of 94 and 149°]. Pb has 8 S (4 at 3.06 and 4 at 3.16 Å) [PbS₈ triangular dodecahedron]. Ge has 4 S at 2.23 Å [GeS₄ tetrahedron]. S has 1 Ge at 2.23 Å, 2 Li at 2.45 Å and 2 Pb at 3.06 and 3.16 Å. The shortest Li–Pb distance is 3.79 Å, Li–Ge 3.79 Å, Li–Li 3.84 Å and Pb–Ge 3.84 Å.", "Formation energy: −0.862 eV per atom, from bcc Li (space group Im-3m), fcc Pb (space group Fm-3m), Ge (space group Fd-3m) and orthorhombic S₈ (space group Fddd).", "Magnetism: no moments survive from a start with parallel spins.", "Band gap (vdW-DF-cx): 2.20 eV, indirect, from the zone-boundary point k = (0, 0, 1) to a point near k = (0.29, 0.29, 0.57). The least direct gap is 2.29 eV, at a point near k = (0.7, 0, 0.17). Spin–orbit coupling, which is left out, may narrow this gap. In our tests on 186 insulators with lead, pooled over methods from PBE and r²SCAN to hybrids and G₀W₀, it took 0.3 eV off the gap in the median, and up to 1.4. Here k is in the reciprocal axes of the conventional cell."]}, "run_times": {"this_calculation": ["The learned potential PET-MAD, first guess at the structure, which DFT may not use (8 atoms): 10 s on 4 vCPUs (Intel Xeon).", "VASP, vdW-DF-cx single point (8 atoms, 3×3×3 k-mesh, spin-polarised, light settings): 31 s on 16 vCPUs (AMD EPYC).", "The learned potential PET-OMat, finite-difference Hessian to precondition DFT's relaxation, 2 runs (8 atoms): 11 s each on 4 vCPUs (AMD EPYC).", "VASP, vdW-DF-cx relaxation, 2 runs (8 atoms): 70 s (3×3×3 k-mesh, 5 steps) and 88 s (5×5×5 k-mesh, 3 steps) on 16 vCPUs (AMD EPYC).", "VASP, vdW-DF-cx single point with band energies (8 atoms, 75 k-points, bands at 125 k-points): 86 s on 16 vCPUs (Intel Xeon).", "Together these used 75 vCPU-minutes."]}}